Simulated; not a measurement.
{"formula": "LuSF", "space_group": "R-3m", "property": "band gap under pressure", "method": {"name": "r²SCAN, from cells of slightly less and more volume with the shape and atoms relaxed, at 0 K", "program": "dft", "known_error": "In our tests of r²SCAN on nine mostly stiff crystals without moments, the gap's dE/d ln V was on average 1.0 eV from the measured one and its dE/dP 7 meV per GPa, though a soft crystal's error per GPa can be many times that."}, "notes": ["The remaining notes are on the crystal's structure and ground state.", "A real form can lie above another if it is made at high pressure or temperature. DFT can also misrank two forms, as r²SCAN puts rutile above anatase, and hcp Co above bcc.", "The gap in r²SCAN is typically 20 to 30% too narrow, by our tests."], "caution": "The crystal's structure or ground state is in some doubt; see the notes after the results.", "structure": {"cell": {"a": 3.913, "c": 24.841}, "sites": [["Lu", "3a", 0, 0, 0], ["Lu", "3b", 0, 0, 0.5], ["S", "6c", 0, 0, 0.1088], ["F", "6c", 0, 0, 0.3189]], "relaxed_in": "r²SCAN", "starting_structure": "a measured one from the Crystallography Open Database"}, "values": {"gap_slope_with_pressure_meV_per_GPa": -30.9, "gap_slope_with_log_volume_eV": 2.78, "least_direct_gap_slope_with_log_volume_eV": 2.3, "hydrostatic_bulk_modulus_GPa": 90.1}, "ground_state": {"method": "r²SCAN", "program": "dft", "energy_above_hull_meV_per_atom": 22, "band_gap_eV": 2.72, "magnetic_order": "none"}, "notes_on_the_results": {"notes": ["With 2% less and more volume (steps of 0.02 in ln V), and the shape and atoms relaxed, the pressure changes by +1.88 and −1.73 GPa, which is a bulk modulus of 90.1 GPa. Each 1% of volume changes a by 0.35% and c by 0.31%.", "The r²SCAN gap changes by −57 meV when squeezed and by +54 meV when stretched, so dE/d ln V is 2.78 eV and dE/dP is −30.9 meV per GPa.", "The least direct gap changes by −48 meV when squeezed and by +45 meV when stretched, so its dE/d ln V is 2.30 eV and its dE/dP is −25.6 meV per GPa.", "The remaining notes are on the crystal's structure and ground state.", "The crystal lies 22 meV per atom above another structure of this formula, one from our own calculations in space group Pnma."]}, "run_times": {"this_property": ["r²SCAN relaxation in a fixed cell, 5 runs (6 atoms, 432 k-points): from 10 s (1 step) to 31 s (4 steps) on 4 vCPUs (AMD EPYC), summing to 89 s.", "r²SCAN single point with band energies, 3 runs (6 atoms, 100 k-points): from 9 s to 10 s (both of those: bands at 28 k-points) on 4 vCPUs (AMD EPYC), summing to 29 s.", "Together these used 7.9 vCPU-minutes."]}}